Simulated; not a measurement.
{"material": "Cr(110) on TiAl-ended Ti₃AlN(111) (antiperovskite structure)", "family": "metal films on conducting carbides and nitrides", "design": {"metal": "Cr(110)", "substrate": "Ti3AlN(111):TiAl"}, "interface": "Cr(110) on TiAl-ended Ti₃AlN(111) (antiperovskite structure)", "metal_structure": "bcc", "model": "A clean film on a clean face, at 0 K. It is strained to a common cell with at least six of its atoms to a layer, and never to a smaller one or a multiple of that, even where the two lattices match, so it usually meets the face at many different sites. The work of adhesion is the work to part them, or twice the metal's surface energy if that is less. The contact angle follows from it by the Young–Dupré equation.", "method": "r²SCAN+rVV10 with PAW at 450 eV, in our DFT code. The learned potential PET-MAD searched for the face's reconstruction and the film's placing, and DFT relaxed the lowest that it found, with the ceramic's lower half held and the film's outer layers rigid. There is no dipole correction. Each material's crystal and surface energy, and an insulator's band edges, were calculated once beforehand, and aren't among this design's timed runs.", "check_against_measurements": {"summary": "The work of adhesion was compared with published wetting, mostly read at second hand (Samsonov 1980, Xiao 1996, Nicholas 1998, Frage 2002, and others). Nearly all is of liquid drops, whose works were divided by 0.78, the median ratio of the liquids' measured tensions to the calculated surface energies. Only six pairs on these crystals were scored, too few for a verdict. Changes between Ag, Cu, Co and Ni on TiN were 0.89 J/m² off, against 1.68 for predicting none. The one change of substrate was 2.7 J/m² off, against a single doubtful angle for Co on ZrN, so the least change is supported only for a change of metal. On TiN and TiC, Ag, Cu, Co and Sn came out 0.5 to 1.2 J/m² too high. Pairs that reacted in the laboratory or were disputed were left out, though some are allowed here, such as Co on TiC. The angle was not scored, and the height is unchecked. Those six are all on the rock salt structure. Two that were found later, Cu on Mo₂C and Ag on Ti₂SnC, were missed by 0.1 and 0.2 J/m². The second was calculated to wet fully, so its value is just twice silver's surface energy. The other structures are unchecked, as are films of Sb, Bi and compounds.", "properties": {"work of adhesion": {"bar": "missed, with an error in a change of 1.30 J/m² where at most 0.45 was allowed, on 4 independent changes where 8 were needed", "least_change_taken_as_resolved": "1.5 J/m²"}}}, "warnings": ["This face's ending names its highest atoms, or an ionic crystal's highest cation, which needn't make up its whole outer plane.", "This method makes chromium far too magnetic, with 2.4 to 2.8 μB inside test films and a lattice constant of 2.945 Å in our DFT code, and 2.7 μB and 2.950 Å for the crystal in VASP, against a measured 0.62 μB and 2.884 Å (as quoted by Harris-Lee et al. 2021, arXiv:2103.02532). Held nonmagnetic, in cells of other strains, its surface energy was a quarter higher, and its work to part about 0.1 J/m² higher on three oxides and 1.0 higher on one nitride. So its values needn't be real chromium's.", "The pair was screened for reactions by a potential with no spin, which can miss this metal's."], "caution": "Some of these results are doubtful; see the notes after them.", "work_of_adhesion_J_per_m2": 4.62, "work_to_part_J_per_m2": 4.62, "work_to_part_before_sides_relax_J_per_m2": 4.82, "work_to_part_by_PET_MAD_J_per_m2": 5.16, "given_back_as_sides_relax_J_per_m2": {"film": 0.11, "ceramic": 0.08}, "contact_angle_degrees": 62, "metal_surface_energy_J_per_m2": 3.13, "ceramic_surface_energy_mean_of_both_faces_J_per_m2": 2.46, "first_layer_above_highest_ceramic_atom_angstrom": 2.21, "first_layer_to_nearest_ceramic_atom": {"Cr–Ti": {"least_angstrom": 2.55, "mean_angstrom": 2.67, "film_atoms": 20, "film_atoms_near_the_least": 20, "near_means_within_angstrom": 0.35}, "Cr–Al": {"least_angstrom": 2.57, "mean_angstrom": 3.04, "film_atoms": 20, "film_atoms_near_the_least": 12, "near_means_within_angstrom": 0.35}, "Cr–N": {"least_angstrom": 3.52, "mean_angstrom": 4.05, "film_atoms": 20, "film_atoms_near_the_least": 6, "near_means_within_angstrom": 0.35}}, "in_the_top_angstrom_of_a_cell_of_the_bare_face": "1 Al and 3 Ti", "area_angstrom2": 116.7, "film_principal_strains": [-0.0145, -0.0344], "angle_as_laid_between_film_shortest_in_plane_bond_and_face_shortest_repeat_degrees": 5.8, "k_mesh": [4, 2, 1], "crystals": ["Ti₃AlN is indexed in Pm-3m, with a = 4.105 Å, as DFT relaxed it. It started from the Materials Project's entry mp-10675, which PET-MAD relaxed first."], "structure_relaxed_by_PET_MAD": {"cell_angstrom": [[5.805, 0.0, 0.0], [0.0, 20.109, 0.0], [0.0, 0.0, 27.292]], "elements": ["Ti", "Ti", "Ti", "Ti", "Ti", "Ti", "Ti", "Ti", "Ti", "Ti", "Ti", "Ti", "Al", "Al", "Al", "Al", "N", "N", "N", "N", "Ti", "Ti", "Ti", "Ti", "Ti", "Ti", "Ti", "Ti", "Ti", "Ti", "Ti", "Ti", "Al", "Al", "Al", "Al", "N", "N", "N", "N", "Ti", "Ti", "Ti", "Ti", "Ti", "Ti", "Ti", "Ti", "Ti", "Ti", "Ti", "Ti", "Al", "Al", "Al", "Al", "N", "N", "N", "N", "Ti", "Ti", "Ti", "Ti", "Ti", "Ti", "Ti", "Ti", "Ti", "Ti", "Ti", "Ti", "Al", "Al", "Al", "Al", "N", "N", "N", "N", "Cr", "Cr", "Cr", "Cr", "Cr", "Cr", "Cr", "Cr", "Cr", "Cr", "Cr", "Cr", "Cr", "Cr", "Cr", "Cr", "Cr", "Cr", "Cr", "Cr", "Cr", "Cr", "Cr", "Cr", "Cr", "Cr", "Cr", "Cr", "Cr", "Cr", "Cr", "Cr", "Cr", "Cr", "Cr", "Cr", "Cr", "Cr", "Cr", "Cr", "Cr", "Cr", "Cr", "Cr", "Cr", "Cr", "Cr", "Cr", "Cr", "Cr", "Cr", "Cr", "Cr", "Cr", "Cr", "Cr", "Cr", "Cr", "Cr", "Cr", "Cr", "Cr", "Cr", "Cr", "Cr", "Cr", "Cr", "Cr", "Cr", "Cr", "Cr", "Cr", "Cr", "Cr", "Cr", "Cr", "Cr", "Cr", "Cr", "Cr"], "positions_angstrom": [[5.616, 18.344, 13.571], [3.101, 3.396, 13.548], [5.988, 8.289, 13.572], [2.698, 13.447, 13.548], [1.218, 15.883, 13.546], [4.327, 0.832, 13.684], [1.666, 5.855, 13.497], [4.34, 10.87, 13.585], [4.133, 15.907, 13.496], [1.456, 0.819, 13.584], [4.582, 5.828, 13.545], [1.468, 10.882, 13.68], [2.697, 18.363, 13.518], [6.005, 3.4, 13.552], [3.101, 8.307, 13.52], [5.599, 13.453, 13.553], [5.658, 16.737, 12.315], [2.954, 1.674, 12.397], [5.947, 6.684, 12.316], [2.846, 11.727, 12.396], [2.897, 20.116, 11.187], [5.902, 5.005, 11.138], [2.906, 10.061, 11.186], [5.707, 15.059, 11.139], [4.269, 17.606, 11.132], [1.522, 2.518, 11.168], [4.423, 7.531, 11.146], [1.377, 12.549, 11.194], [1.378, 17.582, 11.146], [4.428, 2.493, 11.198], [1.532, 7.551, 11.133], [4.281, 12.57, 11.17], [5.803, -0.011, 11.204], [3.002, 5.02, 11.148], [5.806, 10.044, 11.204], [2.803, 15.074, 11.148], [2.861, 18.45, 9.965], [0.029, 3.332, 9.97], [2.943, 8.395, 9.965], [-0.03, 13.386, 9.97], [2.902, 16.757, 8.767], [0.0, 1.676, 8.767], [2.902, 6.703, 8.767], [0.0, 11.73, 8.767], [1.451, 19.271, 8.767], [4.354, 4.189, 8.767], [1.451, 9.216, 8.767], [4.354, 14.244, 8.767], [4.354, 19.271, 8.767], [1.451, 4.189, 8.767], [4.354, 9.216, 8.767], [1.451, 14.244, 8.767], [-0.0, 16.757, 8.767], [2.902, 1.676, 8.767], [-0.0, 6.703, 8.767], [2.902, 11.73, 8.767], [5.803, 0.002, 7.55], [2.901, 5.029, 7.55], [5.803, 10.056, 7.55], [2.901, 15.083, 7.55], [5.803, 18.471, 6.321], [2.9, 3.389, 6.321], [5.803, 8.417, 6.321], [2.9, 13.444, 6.321], [1.477, 15.906, 6.323], [4.38, 0.824, 6.323], [1.477, 5.852, 6.323], [4.38, 10.879, 6.323], [4.322, 15.906, 6.322], [1.419, 0.824, 6.322], [4.322, 5.851, 6.322], [1.419, 10.878, 6.322], [2.901, 18.436, 6.433], [5.803, 3.354, 6.433], [2.901, 8.381, 6.433], [5.803, 13.408, 6.433], [5.802, 16.761, 5.5], [2.899, 1.68, 5.5], [5.802, 6.707, 5.5], [2.899, 11.734, 5.5], [5.263, 19.895, 15.792], [5.383, 15.84, 15.659], [5.248, 11.853, 15.751], [4.748, 7.798, 15.708], [4.758, 23.865, 15.72], [8.156, 19.861, 15.734], [8.294, 15.836, 15.67], [8.156, 11.821, 15.811], [7.664, 7.827, 15.705], [7.672, 23.888, 15.702], [6.352, 21.905, 15.75], [6.852, 17.852, 15.706], [6.841, 13.813, 15.721], [6.336, 9.842, 15.791], [6.217, 5.786, 15.658], [3.441, 21.875, 15.812], [3.934, 17.88, 15.706], [3.93, 13.833, 15.702], [3.445, 9.807, 15.734], [3.306, 5.782, 15.669], [5.027, 21.88, 17.734], [5.188, 17.842, 17.699], [5.183, 13.853, 17.706], [5.026, 9.808, 17.712], [4.945, 5.798, 17.691], [7.923, 21.883, 17.72], [8.087, 17.844, 17.701], [8.084, 13.852, 17.707], [7.933, 9.808, 17.729], [7.844, 5.79, 17.686], [6.573, 19.861, 17.711], [6.651, 15.853, 17.691], [6.57, 11.827, 17.735], [6.408, 7.787, 17.698], [6.413, 23.907, 17.706], [3.667, 19.862, 17.73], [3.751, 15.845, 17.686], [3.675, 11.829, 17.721], [3.51, 7.79, 17.701], [3.512, 23.907, 17.707], [5.072, 19.867, 19.709], [5.072, 15.845, 19.709], [5.072, 11.824, 19.709], [5.072, 7.802, 19.709], [5.072, 23.889, 19.709], [7.975, 19.867, 19.709], [7.975, 15.845, 19.709], [7.975, 11.824, 19.709], [7.975, 7.802, 19.709], [7.975, 23.889, 19.709], [6.524, 21.878, 19.71], [6.524, 17.856, 19.71], [6.524, 13.834, 19.71], [6.524, 9.813, 19.71], [6.524, 5.791, 19.71], [3.621, 21.878, 19.71], [3.621, 17.856, 19.71], [3.621, 13.834, 19.71], [3.621, 9.813, 19.71], [3.621, 5.791, 19.71], [5.072, 21.878, 21.792], [5.072, 17.856, 21.792], [5.072, 13.834, 21.792], [5.072, 9.813, 21.792], [5.072, 5.791, 21.792], [7.975, 21.878, 21.792], [7.975, 17.856, 21.792], [7.975, 13.834, 21.792], [7.975, 9.813, 21.792], [7.975, 5.791, 21.792], [6.524, 19.867, 21.792], [6.524, 15.845, 21.792], [6.524, 11.824, 21.792], [6.524, 7.802, 21.792], [6.524, 23.889, 21.792], [3.621, 19.867, 21.792], [3.621, 15.845, 21.792], [3.621, 11.824, 21.792], [3.621, 7.802, 21.792], [3.621, 23.889, 21.792]]}, "structure_relaxed_by_DFT": {"cell_angstrom": [[5.805, 0.0, 0.0], [0.0, 20.109, 0.0], [0.0, 0.0, 27.292]], "elements": ["Ti", "Ti", "Ti", "Ti", "Ti", "Ti", "Ti", "Ti", "Ti", "Ti", "Ti", "Ti", "Al", "Al", "Al", "Al", "N", "N", "N", "N", "Ti", "Ti", "Ti", "Ti", "Ti", "Ti", "Ti", "Ti", "Ti", "Ti", "Ti", "Ti", "Al", "Al", "Al", "Al", "N", "N", "N", "N", "Ti", "Ti", "Ti", "Ti", "Ti", "Ti", "Ti", "Ti", "Ti", "Ti", "Ti", "Ti", "Al", "Al", "Al", "Al", "N", "N", "N", "N", "Ti", "Ti", "Ti", "Ti", "Ti", "Ti", "Ti", "Ti", "Ti", "Ti", "Ti", "Ti", "Al", "Al", "Al", "Al", "N", "N", "N", "N", "Cr", "Cr", "Cr", "Cr", "Cr", "Cr", "Cr", "Cr", "Cr", "Cr", "Cr", "Cr", "Cr", "Cr", "Cr", "Cr", "Cr", "Cr", "Cr", "Cr", "Cr", "Cr", "Cr", "Cr", "Cr", "Cr", "Cr", "Cr", "Cr", "Cr", "Cr", "Cr", "Cr", "Cr", "Cr", "Cr", "Cr", "Cr", "Cr", "Cr", "Cr", "Cr", "Cr", "Cr", "Cr", "Cr", "Cr", "Cr", "Cr", "Cr", "Cr", "Cr", "Cr", "Cr", "Cr", "Cr", "Cr", "Cr", "Cr", "Cr", "Cr", "Cr", "Cr", "Cr", "Cr", "Cr", "Cr", "Cr", "Cr", "Cr", "Cr", "Cr", "Cr", "Cr", "Cr", "Cr", "Cr", "Cr", "Cr", "Cr"], "positions_angstrom": [[5.572, 18.364, 13.502], [3.158, 3.411, 13.479], [6.034, 8.309, 13.502], [2.643, 13.465, 13.479], [1.192, 15.862, 13.518], [4.35, 0.813, 13.566], [1.736, 5.856, 13.452], [4.367, 10.848, 13.467], [4.066, 15.911, 13.452], [1.435, 0.795, 13.467], [4.61, 5.808, 13.517], [1.454, 10.866, 13.565], [2.684, 18.357, 13.527], [6.049, 3.383, 13.552], [3.119, 8.302, 13.527], [5.558, 13.437, 13.552], [5.628, 16.722, 12.313], [2.951, 1.682, 12.369], [5.98, 6.668, 12.313], [2.853, 11.736, 12.369], [2.9, 20.107, 11.159], [5.908, 5.013, 11.12], [2.904, 10.052, 11.159], [5.7, 15.067, 11.121], [4.263, 17.598, 11.115], [1.548, 2.525, 11.124], [4.433, 7.526, 11.149], [1.374, 12.546, 11.163], [1.37, 17.58, 11.149], [4.43, 2.492, 11.164], [1.541, 7.544, 11.115], [4.256, 12.579, 11.125], [5.789, -0.018, 11.18], [3.015, 5.023, 11.135], [5.819, 10.036, 11.18], [2.788, 15.077, 11.135], [2.849, 18.443, 9.955], [0.035, 3.334, 9.962], [2.955, 8.388, 9.955], [-0.036, 13.388, 9.962], [2.902, 16.757, 8.767], [0.0, 1.676, 8.767], [2.902, 6.703, 8.767], [0.0, 11.73, 8.767], [1.451, 19.271, 8.767], [4.354, 4.189, 8.767], [1.451, 9.216, 8.767], [4.354, 14.244, 8.767], [4.354, 19.271, 8.767], [1.451, 4.189, 8.767], [4.354, 9.216, 8.767], [1.451, 14.244, 8.767], [0.0, 16.757, 8.767], [2.902, 1.676, 8.767], [0.0, 6.703, 8.767], [2.902, 11.73, 8.767], [5.803, 0.002, 7.55], [2.901, 5.029, 7.55], [5.803, 10.056, 7.55], [2.901, 15.083, 7.55], [5.803, 18.471, 6.321], [2.9, 3.389, 6.321], [5.803, 8.417, 6.321], [2.9, 13.444, 6.321], [1.477, 15.906, 6.323], [4.38, 0.824, 6.323], [1.477, 5.852, 6.323], [4.38, 10.879, 6.323], [4.322, 15.906, 6.322], [1.419, 0.824, 6.322], [4.322, 5.851, 6.322], [1.419, 10.878, 6.322], [2.901, 18.436, 6.433], [5.803, 3.354, 6.433], [2.901, 8.381, 6.433], [5.803, 13.408, 6.433], [5.802, 16.761, 5.5], [2.899, 1.68, 5.5], [5.802, 6.707, 5.5], [2.899, 11.734, 5.5], [5.218, 19.873, 15.827], [5.335, 15.856, 15.737], [5.198, 11.855, 15.775], [4.829, 7.789, 15.767], [4.828, 23.91, 15.77], [8.118, 19.86, 15.765], [8.247, 15.844, 15.74], [8.101, 11.844, 15.845], [7.726, 7.794, 15.76], [7.745, 23.912, 15.754], [6.406, 21.909, 15.775], [6.775, 17.843, 15.768], [6.776, 13.856, 15.77], [6.386, 9.819, 15.827], [6.269, 5.802, 15.736], [3.502, 21.898, 15.845], [3.878, 17.848, 15.761], [3.859, 13.858, 15.754], [3.486, 9.806, 15.764], [3.358, 5.79, 15.739], [5.045, 21.895, 17.897], [5.17, 17.856, 17.885], [5.163, 13.854, 17.883], [5.032, 9.821, 17.886], [4.971, 5.799, 17.876], [7.942, 21.89, 17.889], [8.071, 17.858, 17.883], [8.07, 13.856, 17.888], [7.94, 9.814, 17.894], [7.874, 5.802, 17.876], [6.571, 19.875, 17.886], [6.632, 15.853, 17.877], [6.558, 11.84, 17.897], [6.433, 7.801, 17.885], [6.441, 23.909, 17.883], [3.664, 19.868, 17.894], [3.729, 15.857, 17.876], [3.661, 11.836, 17.889], [3.532, 7.804, 17.883], [3.534, 23.91, 17.887], [5.076, 19.876, 19.997], [5.076, 15.854, 19.997], [5.076, 11.832, 19.997], [5.076, 7.811, 19.997], [5.076, 23.898, 19.997], [7.978, 19.876, 19.997], [7.978, 15.854, 19.997], [7.978, 11.832, 19.997], [7.978, 7.811, 19.997], [7.978, 23.898, 19.997], [6.527, 21.887, 19.997], [6.527, 17.865, 19.997], [6.527, 13.843, 19.997], [6.527, 9.822, 19.997], [6.527, 5.8, 19.997], [3.625, 21.887, 19.997], [3.625, 17.865, 19.997], [3.625, 13.843, 19.997], [3.625, 9.822, 19.997], [3.625, 5.8, 19.997], [5.076, 21.887, 22.079], [5.076, 17.865, 22.079], [5.076, 13.843, 22.079], [5.076, 9.822, 22.079], [5.076, 5.8, 22.079], [7.978, 21.887, 22.079], [7.978, 17.865, 22.079], [7.978, 13.843, 22.079], [7.978, 9.822, 22.079], [7.978, 5.8, 22.079], [6.527, 19.876, 22.079], [6.527, 15.854, 22.079], [6.527, 11.832, 22.079], [6.527, 7.811, 22.079], [6.527, 23.898, 22.079], [3.625, 19.876, 22.079], [3.625, 15.854, 22.079], [3.625, 11.832, 22.079], [3.625, 7.811, 22.079], [3.625, 23.898, 22.079]]}, "notes_on_the_results": {"warnings": ["Some of the ceramic's atoms have moments in the joined cell, so its bare slab was relaxed with spin too, from those moments. That lowered it by 0.18 J/m², with moments that ended at up to 0.61 μB. The work to part allows for this, though only roughly, since the two cells' moments needn't be arranged alike. The ceramic's surface energy doesn't."]}, "run_times": ["search of a film's placings with PET-MAD (160 atoms): 112 s on 16 vCPUs (AMD EPYC).", "r²SCAN+rVV10 relaxation of a slab in our DFT code (160 atoms): 971 s on 60 vCPUs (AMD EPYC).", "r²SCAN+rVV10 relaxation of a slab in our DFT code, 6 runs (80 atoms): 48 to 1,461 s each on 16 vCPUs (AMD EPYC, Intel Xeon)."]}